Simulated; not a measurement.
{"formula": "Rb2CeSc2Se6", "space_group": "C2/m", "property": "orbital make-up of the electronic states", "method": {"name": "r²SCAN+rVV10, with Löwdin's projections of the states", "program": "our DFT code", "known_error": "In our tests on 61 crystals, our DFT code and VASP agreed within 0.05 eV on a centre and 1 point on a share nine times in ten, but another choice of orbitals often changes a share by 10 to 60% of itself, and typically moves a centre by 0.1 eV, or by 0.3 for an early metal's d and 0.7 for a metal's p."}, "notes": ["Our DFT code projects the states on free atoms' orbitals, made orthogonal by Löwdin's method, and our own script averages over energy, so counts and shares are approximate.", "A shell's centre is the mean energy of the middle 80% of its filled states, over all its element's atoms, and its marks are the means around their 10% and 90% points. Its count includes its share of the bonds, so a formally empty shell has one too.", "Energies are from the valence-band top, and states are counted down to −12 eV, or −17 for Rb 4p, Ce 5d, Sc 3d and Se 4p. A shell may have gaps between its marks, so its centre is a mean and needn't be a level. Weight in a distant band can pull a mark far out, and the centre too.", "The shares of the highest filled and the lowest empty state are means over any states that are degenerate with them. Those within 0.3 eV can differ, since a flatter band nearby can outweigh that state.", "The rest of the states lies in shells that aren't named, such as most elements' outer s, or in no orbital, as between the atoms. Most metals' empty p shells aren't projected on, so their neighbours' counts and shares take in part of that weight.", "The d shells of Ce and Sc are wide enough to take in part of the neighbours' states, so their weight in the filled states can be too high.", "These states are calculated without spin–orbit coupling, which would split Ce 4f, Rb 4p and Se 4p.", "The remaining notes are on the crystal's structure and ground state.", "r²SCAN leaves the 4f electron of trivalent Ce at the Fermi level, which can make an insulator a metal. A partly filled 4f shell has several states in r²SCAN, and a calculation can end in one that is up to 0.1 eV per atom above the lowest."], "caution": "The crystal's structure or ground state is in some doubt; see the notes after the results.", "values": {"filled_shells": {"Rb 4p": {"electrons_per_atom": 6.0, "centre_eV": -10.5, "lower_mark_eV": -11.0, "upper_mark_eV": -10.3}, "Ce 5d": {"electrons_per_atom": 2.2, "centre_eV": null, "lower_mark_eV": null, "upper_mark_eV": -1.1}, "Ce 4f": {"electrons_per_atom": 1.0, "centre_eV": -0.64, "lower_mark_eV": -1.7, "upper_mark_eV": -0.2}, "Sc 3d": {"electrons_per_atom": 1.6, "centre_eV": null, "lower_mark_eV": null, "upper_mark_eV": -0.9}, "Se 4p": {"electrons_per_atom": 4.8, "centre_eV": -1.55, "lower_mark_eV": -2.8, "upper_mark_eV": -0.5}}, "shares_within_0.3_eV_of_the_valence_band_top_percent": {"Se 4p": 78, "Ce 4f": 17, "Sc 3d": 2, "Ce 5d": 1, "the rest": 2}, "shares_within_0.3_eV_of_the_conduction_band_bottom_percent": {"Ce 4f": 95, "Se 4p": 2, "Sc 3d": 2, "the rest": 1}, "shares_of_the_highest_filled_state_percent": {"Se 4p": 73, "Ce 4f": 26, "the rest": 1}, "shares_of_the_lowest_empty_state_percent": {"Ce 4f": 99, "Sc 3d": 1}}, "structure": {"cell": {"a": 6.919, "b": 12.068, "c": 8.357, "beta": 105.78}, "sites": [["Rb", "4g", 0, 0.1641, 0], ["Ce", "2c", 0, 0, 0.5], ["Sc", "4h", 0, 0.333, 0.5], ["Se", "4i", 0.2856, 0, 0.311], ["Se", "8j", 0.2346, 0.1724, 0.6884]], "relaxed_in": "r²SCAN+rVV10", "starting_structure": "a calculated one from the Alexandria database"}, "ground_state": {"method": "r²SCAN+rVV10", "program": "our DFT code", "energy_above_hull_meV_per_atom": 21, "magnetic_order": "none"}, "notes_on_the_results": {"notes": ["Part of Ce 5d lies far down, among the s bands, which pull its lower mark down to −11.7 eV, and can pull its centre too, which comes out at −3.02 eV, so neither is given as a value.", "Part of Sc 3d lies far down, among the s bands, which pull its lower mark down to −7.3 eV, and can pull its centre too, which comes out at −1.78 eV, so neither is given as a value.", "The highest energy at which Rb 4p holds most of the states is −10.21 eV, and the next band begins 6.80 eV above that.", "The remaining notes are on the crystal's structure and ground state.", "At its size, the gap in r²SCAN+rVV10 is typically 20 to 40% too narrow, by our tests, and can be under half the real one.", "Its Ce comes out tetravalent, with no moment, which is doubtful in a compound without N, O, F or Cl: in our tests Ce was trivalent in all 30 such compounds that had a gap and a measured structure, though most of their formulas ask for that. So the real crystal, if it exists, may have moments on Ce, and then a narrower gap or none, whatever the method's usual error."]}, "run_times": {"this_property": ["Our DFT code, r²SCAN+rVV10 single point with density of states (11 atoms, 75 k-points, 700-point k-mesh for the density of states): 40 s on 16 vCPUs (AMD EPYC)."]}}